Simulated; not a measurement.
{"formula": "Ba6AgI5", "space_group": "C2/m", "property": "orbital make-up of the electronic states", "method": {"name": "r²SCAN+rVV10, with Löwdin's projections of the states", "program": "our DFT code", "known_error": "In our tests on 61 crystals, our DFT code and VASP agreed within 0.05 eV on a centre and 1 point on a share nine times in ten, but another choice of orbitals often changes a share by 10 to 60% of itself, and typically moves a centre by 0.1 eV, or by 0.3 for an early metal's d and 0.7 for a metal's p."}, "notes": ["Our DFT code projects the states on free atoms' orbitals, made orthogonal by Löwdin's method, and our own script averages over energy, so counts and shares are approximate.", "A shell's centre is the mean energy of the middle 80% of its filled states, over all its element's atoms, and its marks are the means around their 10% and 90% points. Its count includes its share of the bonds, so a formally empty shell has one too.", "Energies are from the Fermi level, and states are counted down to −12 eV, or −17 for Ba 5p and I 5p. A shell may have gaps between its marks, so its centre is a mean and needn't be a level. Weight in a distant band can pull a mark far out, and the centre too.", "Densities of states are of both spins, and are converged to about 5%, except beside narrow peaks and in dips. Those at the Fermi level are averaged over about 0.1 eV, so beside a steep edge they take in its tail.", "The rest of the states lies in shells that aren't named, such as most elements' outer s, or in no orbital, as between the atoms. Most metals' empty p shells aren't projected on, so their neighbours' counts and shares take in part of that weight.", "The empty d shell of Ba is projected on for the shares, and not for the counts.", "The d shell of Ba is wide enough to take in part of the neighbours' states, so its weight at the Fermi level can be too high.", "These states are calculated without spin–orbit coupling, which would split Ba 5p and I 5p.", "The remaining notes are on the crystal's structure and ground state.", "Without a U, r²SCAN+rVV10 can turn an insulating oxide or halide with moments into a metal.", "r²SCAN+rVV10 can give a metal moments that are too large, or that the real one lacks, and can choose the wrong order."], "values": {"filled_shells": {"Ag 4d": {"electrons_per_atom": 9.9, "centre_eV": -4.92, "lower_mark_eV": -5.0, "upper_mark_eV": -4.9}, "Ba 5p": {"electrons_per_atom": 6.0, "centre_eV": -15.02, "lower_mark_eV": -15.6, "upper_mark_eV": -14.6}, "I 5p": {"electrons_per_atom": 5.7, "centre_eV": -5.54, "lower_mark_eV": -6.0, "upper_mark_eV": -5.2}}, "states_at_the_fermi_level_per_eV_per_atom": 0.52, "mean_states_per_eV_per_atom_in_ranges_from_the_fermi_level": {"−1.5 to 0 eV": 0.33, "−0.3 to 0 eV": 0.53, "0 to 0.3 eV": 0.63, "0 to 1.5 eV": 0.85}, "shares_at_the_fermi_level_percent": {"Ba 5d": 82, "I 5p": 3, "Ag 4d": 1, "the rest": 14}, "states_at_the_fermi_level_per_eV_per_atom_of_its_element": {"Ag 4d": 0.038, "Ba 5d": 0.86, "I 5p": 0.042}}, "structure": {"cell": {"a": 8.608, "b": 14.734, "c": 8.44, "beta": 109.44}, "sites": [["Ag", "2a", 0, 0, 0], ["Ba", "4i", 0.2323, 0, 0.7505], ["Ba", "8j", 0.2353, 0.1582, 0.2351], ["I", "2d", 0, 0.5, 0.5], ["I", "4g", 0, 0.3366, 0], ["I", "4h", 0, 0.179, 0.5]], "relaxed_in": "r²SCAN+rVV10", "starting_structure": "a calculated one from the Alexandria database"}, "ground_state": {"method": "r²SCAN+rVV10", "program": "our DFT code", "energy_above_hull_meV_per_atom": 0, "magnetic_order": "antiferromagnetic"}, "notes_on_the_results": {"notes": ["Within 1.5 eV of the Fermi level the density of states, per eV and atom and averaged over about 0.1 eV, is highest (1.24) at the upper end of that range. Unaveraged, it is under 0.002, as in a gap or a very light band, from about −2.18 to −0.88 eV."]}, "run_times": {"this_property": ["Our DFT code, r²SCAN+rVV10 single point with density of states, 2 runs (24 atoms, 80 k-points, 288-point k-mesh for the density of states, spin-polarised): 5.2 to 6.9 min each on 16 vCPUs (Intel Xeon).", "Of these, the runs added for the analysis of the shells (methods run: r²SCAN+rVV10) used 1.8 vCPU-hours.", "Of these, the runs added for the analysis of the Fermi level (methods run: r²SCAN+rVV10) used 83 vCPU-minutes.", "A calculation may also rest on runs that weren't added for it."]}}